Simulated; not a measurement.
{"material": "Co(0001) on YOF(0001) (rhombohedral oxyfluoride structure)", "family": "metal films on oxides and halides", "design": {"metal": "Co(0001)", "substrate": "YOF(0001)"}, "interface": "Co(0001) on YOF(0001) (rhombohedral oxyfluoride structure)", "metal_structure": "hcp", "model": "A clean film on a clean face, at 0 K. It is strained to a common cell with at least six of its atoms to a layer, and never to a smaller one or a multiple of that, even where the two lattices match, so it usually meets the face at many different sites. The work of adhesion is the work to part them, or twice the metal's surface energy if that is less. The contact angle follows from it by the Young–Dupré equation.", "method": "r²SCAN+rVV10 with PAW at 450 eV, in the DFT code. The learned potential PET-MAD searched for the face's reconstruction and the film's placing, and DFT relaxed the lowest that it found, with the ceramic's lower half held and the film's outer layers rigid. There is no dipole correction. Each material's crystal and surface energy, and an insulator's band edges, were calculated once beforehand, and aren't among this design's timed runs.", "check_against_measurements": {"summary": "The work of adhesion was compared with published wetting, mostly read at second hand (Harding 1970, Ogino 1973, Li 1992, Gladkikh 2015, and others). Nearly all is of liquid drops, whose works were divided by 0.78, the median ratio of the liquids' measured tensions to the calculated surface energies. On 46 pairs, changes were 0.73 J/m² off, against 0.84 for predicting none, but changes of substrate alone were no better than predicting none, and Fe, Co and Ni on silica came out about 1 J/m² too low. So the least change is supported only for a change of metal. A single contact angle, fitted to all pairs, does better, at 0.60. Pairs that reacted in the laboratory were left out, though some are allowed here, such as Ti on MgO. The angle was not scored, and the height and the barrier are unchecked. Three pairs that were found later, on Y₂O₃ and BaTiO₃, were missed by 0.4 to 0.6 J/m², and leave those figures nearly as they are. Only 16 of the listed crystals were compared, so the rest are unchecked, as are films of Sb, Bi and compounds.", "properties": {"work of adhesion": {"bar": "missed, with an error in a change of 0.73 J/m² where at most 0.45 was allowed, and 73% of signs right where 80% were needed", "least_change_taken_as_resolved": "0.8 J/m²"}}, "failed": {"a work of adhesion's change between two substrates": "an error in a change of 0.68 J/m², against a bar of 0.45 and 0.60 for predicting no change"}}, "warnings": ["The pair was screened for reactions by a potential with no spin, which can miss this metal's."], "work_of_adhesion_J_per_m2": 0.53, "work_to_part_J_per_m2": 0.53, "work_to_part_before_sides_relax_J_per_m2": 0.6, "work_to_part_by_PET_MAD_J_per_m2": 0.5, "given_back_as_sides_relax_J_per_m2": {"film": 0.06, "ceramic": 0.01}, "contact_angle_degrees": 143, "metal_surface_energy_J_per_m2": 2.55, "ceramic_surface_energy_mean_of_both_faces_J_per_m2": 0.68, "first_layer_above_highest_ceramic_atom_angstrom": 2.32, "first_layer_to_nearest_ceramic_atom": {"Co–F": {"least_angstrom": 2.35, "mean_angstrom": 2.73, "film_atoms": 7, "film_atoms_near_the_least": 3, "near_means_within_angstrom": 0.35}, "Co–Y": {"least_angstrom": 3.52, "mean_angstrom": 3.65, "film_atoms": 7, "film_atoms_near_the_least": 6, "near_means_within_angstrom": 0.35}, "Co–O": {"least_angstrom": 3.95, "mean_angstrom": 4.13, "film_atoms": 7, "film_atoms_near_the_least": 7, "near_means_within_angstrom": 0.35}}, "in_the_top_angstrom_of_a_cell_of_the_bare_face": "1 F", "area_angstrom2": 37.2, "film_principal_strains": [0.0057, 0.0057], "angle_as_laid_between_film_shortest_in_plane_bond_and_face_shortest_repeat_degrees": 10.9, "k_mesh": [5, 5, 1], "electron_barrier_with_HSE06_edges_eV": 3.08, "ceramic_HSE06_gap_on_its_mesh_eV": 6.66, "barrier_range_over_the_middle_atoms_eV": 0.1, "barrier_definition": "The bulk's HSE06 conduction edge, lined up on the electrostatic potential at the slab's middle atoms, less the slab's r²SCAN+rVV10 Fermi level. The range is the span of those atoms' line-ups. That span is between single sites of a thin, relaxed slab, and isn't the mean's error. In 173 test designs the innermost atoms alone moved the mean by at most about 0.25 eV.", "bulk_HSE06_and_r2SCAN_edges_seconds_on_16_CPUs": 13, "crystals": ["YOF is indexed in R-3m, with a = 3.786 Å, c = 18.834 Å, as DFT relaxed it. It started from the Crystallography Open Database's entry 2106385, which PET-MAD relaxed first."], "structure_relaxed_by_PET_MAD": {"cell_angstrom": [[0.0, 6.558, 0.0], [-5.679, -3.279, 0.0], [0.0, 0.0, 30.186]], "elements": ["F", "F", "F", "Y", "Y", "Y", "O", "O", "O", "O", "O", "O", "Y", "Y", "Y", "F", "F", "F", "F", "F", "F", "Y", "Y", "Y", "O", "O", "O", "O", "O", "O", "Y", "Y", "Y", "F", "F", "F", "Co", "Co", "Co", "Co", "Co", "Co", "Co", "Co", "Co", "Co", "Co", "Co", "Co", "Co", "Co", "Co", "Co", "Co", "Co", "Co", "Co", "Co", "Co", "Co", "Co", "Co", "Co", "Co"], "positions_angstrom": [[-3.787, -0.001, 5.5], [-1.894, 3.278, 5.5], [-0.001, 6.556, 5.5], [-1.894, 1.092, 6.562], [-0.0, 4.37, 6.562], [-3.786, 4.37, 6.562], [-0.001, 2.185, 7.126], [-3.787, 2.185, 7.126], [-1.894, 5.464, 7.126], [-1.893, 1.092, 8.813], [-0.0, 4.371, 8.813], [-3.786, 4.371, 8.813], [-0.0, 2.185, 9.375], [-3.786, 2.185, 9.375], [-1.893, 5.464, 9.375], [-3.786, 0.0, 10.426], [-1.893, 3.279, 10.426], [0.0, 0.0, 10.426], [-0.0, 2.189, 11.84], [-3.788, 2.181, 11.838], [-1.902, -1.092, 11.839], [-3.792, -0.001, 12.852], [-1.899, 3.277, 12.859], [-0.007, 6.557, 12.859], [-1.889, 1.093, 13.443], [-0.014, 4.38, 13.443], [-3.796, 4.358, 13.444], [-3.793, -0.002, 15.107], [-1.898, 3.276, 15.161], [-0.008, 6.557, 15.185], [-1.91, 1.086, 15.695], [0.0, 4.365, 15.696], [-3.793, 4.377, 15.695], [0.068, 2.269, 16.761], [-3.762, 2.086, 16.755], [-2.011, 5.485, 16.759], [-10.042, 0.476, 18.936], [-5.958, 1.881, 18.937], [-8.349, 2.341, 18.759], [-5.192, 6.04, 18.755], [-6.785, 4.201, 18.937], [-9.243, 4.738, 18.759], [-7.594, 0.002, 18.897], [-8.667, 0.966, 20.746], [-10.293, -0.952, 20.771], [-7.076, 2.812, 20.77], [-9.49, 3.282, 20.628], [-5.423, 4.701, 20.769], [-7.898, 5.15, 20.746], [-6.228, 0.445, 20.747], [-10.031, 0.47, 22.683], [-5.974, 1.875, 22.683], [-8.408, 2.343, 22.683], [-5.163, 6.091, 22.683], [-6.786, 4.217, 22.683], [-9.22, 4.685, 22.683], [-7.597, 0.001, 22.683], [-8.679, 0.938, 24.686], [-10.301, -0.935, 24.686], [-7.056, 2.812, 24.686], [-9.49, 3.28, 24.686], [-5.434, 4.685, 24.686], [-7.867, 5.154, 24.686], [-6.245, 0.47, 24.686]]}, "structure_relaxed_by_DFT": {"cell_angstrom": [[0.0, 6.558, 0.0], [-5.679, -3.279, 0.0], [0.0, 0.0, 30.186]], "elements": ["F", "F", "F", "Y", "Y", "Y", "O", "O", "O", "O", "O", "O", "Y", "Y", "Y", "F", "F", "F", "F", "F", "F", "Y", "Y", "Y", "O", "O", "O", "O", "O", "O", "Y", "Y", "Y", "F", "F", "F", "Co", "Co", "Co", "Co", "Co", "Co", "Co", "Co", "Co", "Co", "Co", "Co", "Co", "Co", "Co", "Co", "Co", "Co", "Co", "Co", "Co", "Co", "Co", "Co", "Co", "Co", "Co", "Co"], "positions_angstrom": [[-3.787, -0.001, 5.5], [-1.894, 3.278, 5.5], [-0.001, 6.556, 5.5], [-1.894, 1.092, 6.562], [-0.0, 4.37, 6.562], [-3.786, 4.37, 6.562], [-0.001, 2.185, 7.126], [-3.787, 2.185, 7.126], [-1.894, 5.464, 7.126], [-1.893, 1.092, 8.813], [-0.0, 4.371, 8.813], [-3.786, 4.371, 8.813], [-0.0, 2.185, 9.375], [-3.786, 2.185, 9.375], [-1.893, 5.464, 9.375], [-3.786, 0.0, 10.426], [-1.893, 3.279, 10.426], [0.0, 0.0, 10.426], [0.001, 2.187, 11.79], [-3.786, 2.185, 11.79], [-1.894, -1.092, 11.79], [-3.786, 0.001, 12.819], [-1.893, 3.28, 12.826], [-0.0, 6.558, 12.827], [-1.889, 1.095, 13.386], [-0.004, 4.375, 13.386], [-3.786, 4.368, 13.386], [-3.787, 0.0, 15.058], [-1.894, 3.28, 15.088], [-0.0, 6.559, 15.094], [-1.9, 1.092, 15.635], [0.004, 4.368, 15.635], [-3.784, 4.379, 15.635], [0.032, 2.219, 16.663], [-3.776, 2.14, 16.661], [-1.938, 5.48, 16.662], [-10.038, 0.47, 19.056], [-5.966, 1.884, 19.055], [-8.38, 2.33, 18.897], [-5.184, 6.075, 18.89], [-6.778, 4.208, 19.058], [-9.216, 4.713, 18.893], [-7.594, 0.001, 19.035], [-8.665, 0.96, 20.918], [-10.286, -0.947, 20.92], [-7.068, 2.806, 20.921], [-9.487, 3.28, 20.826], [-5.426, 4.702, 20.92], [-7.888, 5.152, 20.918], [-6.228, 0.45, 20.917], [-10.028, 0.47, 22.96], [-5.971, 1.875, 22.96], [-8.405, 2.344, 22.96], [-5.16, 6.091, 22.96], [-6.782, 4.217, 22.96], [-9.216, 4.686, 22.96], [-7.594, 0.002, 22.96], [-8.675, 0.938, 24.964], [-10.298, -0.935, 24.964], [-7.053, 2.812, 24.964], [-9.487, 3.28, 24.964], [-5.43, 4.686, 24.964], [-7.864, 5.154, 24.964], [-6.242, 0.47, 24.964]]}, "run_times": ["search of a film's placings with PET-MAD (64 atoms): 53 s on 16 vCPUs (AMD EPYC).", "r²SCAN+rVV10 relaxation of a slab, 5 runs (28 to 64 atoms): 31 to 394 s each on 16 vCPUs (AMD EPYC, Intel Xeon).", "r²SCAN+rVV10 levels of a slab (64 atoms): 107 s on 16 vCPUs (AMD EPYC)."]}